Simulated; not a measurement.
{"formula": "Nd4N2Se3", "space_group": "C2/c", "property": "band gap", "method": {"name": "HSE06, without phonons or spin–orbit coupling", "program": "our DFT code", "known_error": "In our tests on six semiconductors with 4f electrons in the core, HSE06's gap was narrower than the measured one, mostly an edge of absorption, by 0.35 eV on average and by up to 0.6."}, "notes": ["HSE06's band edges were sought on its k-mesh, at points where the ground state's bands lie at or near their edges, and where its own levels pointed to a narrower gap. So a place that symmetry doesn't fix is usually taken from those bands, and is only rough.", "Real 4f levels can lie within the gap, and absorb light below it.", "Coordinates of k are in the reciprocal axes of the conventional cell.", "The remaining notes are on the crystal's structure and ground state.", "Nd is calculated as trivalent, with its 4f electrons held in the core, so their moment and levels are left out. Its PAW file is pslibrary's, regenerated with an added f projector that was set by agreement with VASP."], "structure": {"cell": {"a": 13.135, "b": 10.214, "c": 6.48, "beta": 90.13}, "sites": [["Nd", "8f", 0.1264, 0.1838, 0.4707], ["Nd", "8f", 0.165, 0.4206, 0.9279], ["N", "8f", 0.2057, 0.3763, 0.5849], ["Se", "4e", 0, 0.4038, 0.25], ["Se", "8f", 0.1154, 0.1314, 0.9644]], "relaxed_in": "r²SCAN", "starting_structure": "a measured one from the Crystallography Open Database"}, "values": {"band_gap_eV": 2.14, "gap_type": "indirect, but nearly direct", "valence_top_at": "near k = (0, 0.61, 0)", "conduction_bottom_at": "near k = (0, 0.4, 0)", "least_direct_gap_eV": 2.17, "least_direct_gap_at": "near k = (0, 0.52, 0)"}, "ground_state": {"method": "r²SCAN", "program": "our DFT code", "energy_above_hull_meV_per_atom": 0, "band_gap_eV": 1.67, "magnetic_order_without_4f_moments": "none"}, "notes_on_the_results": {"notes": ["At their nearest, the two edges' k-points lie 0.13 Å⁻¹ apart."]}, "run_times": {"this_property": ["Our DFT code, HSE06 single point with band energies (18 atoms, 36 k-points, bands at 7 k-points): 9.3 min on 16 vCPUs (AMD EPYC)."]}}